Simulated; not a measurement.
{"material": "amorphous Si₇₄N₂₆ at 2.586 g/cm³", "nominal_atomic_percent": {"N": 26.0, "Si": 74.0}, "how_its_cells_were_made": "Learned potentials (NEPs) cooled 6 melts of about 100 atoms (starting temperature 2700 to 3300 K) at 4.7 to 23 K/ps, at the stated density. Of several coolings of each, the amorphous one of lowest energy was annealed by the learned potential PET-MAD. The amorphous ones were 6 from NEP89. VASP, in r²SCAN+rVV10 without spin, then relaxed each glass's atoms at 0 K. Springs hindered gas molecules from forming while it was hot. The density is an input. So fast a quench leaves far more dangling bonds than a real film has, and the composition may really crystallise or unmix.", "cells": 6, "density": {"method": "It's an input.", "g_per_cm3": 2.59}, "pressure": {"method": "The static pressure at that density, in r²SCAN+rVV10 by our DFT code.", "known_error": "It was within 1.5 GPa of VASP's in 19 films. It depends on the quench, and isn't a prediction of a deposited film's stress.", "gpa": 0.6}, "thermal_conductivity": {"method": "Calculated by the harmonic theory of Allen and Feldman, in r²SCAN+rVV10 without spin, by our plane-wave PAW DFT code. That relaxed each cell's atoms again at its volume, to 0.003 eV/Å, and found its force constants by perturbation theory, at 500 eV and the k-point (¼, ¼, ¼). They were interpolated to 4×4×4 wavevectors, with the long-ranged forces of the Born charges. Those forces are left out in cells 1, 2, 4 and 5, where the filled and empty levels at that k-point, which may be a defect's, lie within 0.5 eV, and the levels there are smeared by 0.05 eV. A mode's diffusivity sums its couplings to the others by the heat flux, and we gave that sum's delta function a Gaussian's standard deviation of 1.3 meV, which is four spacings of the lower half of the modes. The modes have Bose–Einstein statistics, and the structure is frozen at every temperature. Anharmonicity, the long free paths of sound waves, any electrons' heat and a film's interfaces are left out.", "known_error": "It failed its check, and can read far too low. For 17 films of silicon nitride, silicon and carbon at room temperature, it gave a median 0.7 of the measured value, and 0.4 to 1.0 for eight in ten. It told them apart no better than one constant does. Hydrogenated silicon came out at a third of the measured value, and a bulk diamond-like carbon at under a tenth. Three carbon films read 0.8 to 1.5 at room temperature, and 0.4 to 0.9 at 100 K.", "numerical_tests": "In tests on ten networks' cells, more k-points moved the value at 300 K by 1% or less, and the Born charges' forces by up to 3%. Twice the atoms raised silicon's by 11%. VASP's force constants, with our own sum, agreed within about 1% in one cell.", "cautions": ["Some of these results are doubtful; see the notes after them."], "at_300_k_w_per_m_k": 0.828, "its_standard_error_over_the_cells": 0.02, "by_cell_at_300_k_w_per_m_k": {"1": 0.874, "2": 0.835, "3": 0.831, "4": 0.749, "5": 0.811, "6": 0.869}, "thermal_diffusivity_at_300_k_mm2_per_s": 0.448, "by_temperature_w_per_m_k": {"100 K": 0.43, "150 K": 0.604, "200 K": 0.713, "250 K": 0.783, "300 K": 0.828, "400 K": 0.881, "500 K": 0.909, "600 K": 0.926}, "notes_on_the_results": {"cautions": ["In cell 2, some interpolated modes away from Γ are imaginary, and are left out.", "In cell 2, halving or doubling the Gaussian changes the value at 300 K by 11%.", "In every cell, halving or doubling the Gaussian changes the value at 100 K by 13 to 21%."]}}, "minimum_thermal_conductivity": {"method": "Cahill and Pohl's formula, for comparison, with the speeds of sound from Voigt's averages of VASP's r²SCAN+rVV10 elastic constants. For those a learned potential proposed how the ions follow a strain.", "known_error": "For 17 films, the value at 300 K was a median 0.75 of the measured one, and 0.55 to 1.5 for eight in ten. It told them apart no better than one constant does.", "longitudinal_and_transverse_speeds_km_per_s": [8.46, 4.85], "at_300_k_w_per_m_k": 1.2, "at_high_temperature_w_per_m_k": 1.6}, "thermodynamics": {"method": "Our harmonic sums over the same r²SCAN+rVV10 modes of our DFT code, at constant volume.", "known_error": "They weren't checked against measurements. They leave out anharmonicity, expansion, the glass transition and the configurational entropy.", "heat_capacity_j_per_g_k": {"100 K": 0.244, "150 K": 0.407, "200 K": 0.539, "250 K": 0.639, "300 K": 0.715, "400 K": 0.817, "500 K": 0.878, "600 K": 0.916}, "vibrational_entropy_at_300_k_j_per_k_and_mole_of_atoms": 15.9, "zero_point_energy_mev_per_atom": 80.3}, "vibrations": {"method": "Our sums over the same harmonic r²SCAN+rVV10 modes and Allen–Feldman diffusivities of our DFT code, with the cells pooled. A participation ratio is 1 where all atoms share a mode's energy equally.", "known_error": "They weren't checked against measurements. In four cells of various glasses, VASP's wavenumbers agreed within about 5 cm⁻¹ (root mean square). So small a cell describes the lowest band poorly, and overstates a localised mode's participation ratio.", "columns": ["per cent of the modes", "their mean diffusivity in mm²/s", "per cent of the conductivity at 300 K", "their mean participation ratio at Γ", "per cent of the infrared intensity at Γ, by the Born charges of cells 3 and 6"], "by_wavenumber_per_cm": {"0 to 100": [2.8, 1.668, 15.0, 0.26, 0.2], "100 to 200": [17.3, 0.62, 32.8, 0.44, 1.1], "200 to 300": [13.9, 0.576, 22.7, 0.5, 1.2], "300 to 400": [16.5, 0.415, 17.4, 0.47, 3.1], "400 to 500": [18.0, 0.214, 8.6, 0.37, 6.1], "500 to 600": [10.6, 0.124, 2.5, 0.22, 4.4], "600 to 700": [3.8, 0.071, 0.4, 0.16, 4.1], "700 to 800": [3.8, 0.034, 0.1, 0.07, 20.7], "800 to 900": [6.9, 0.058, 0.4, 0.1, 36.2], "900 to 1000": [5.1, 0.058, 0.2, 0.1, 16.9], "1000 to 1100": [1.1, 0.021, 0.0, 0.06, 5.6], "1100 to 1200": [0.1, 0.0, 0.0, 0.02, 0.2]}}, "run_times": ["r²SCAN+rVV10 relaxation, perturbation theory and Allen–Feldman sums in our DFT code, 4 runs (100 atoms): 577 to 661 s each on 16 vCPUs (AMD EPYC).", "r²SCAN+rVV10 relaxation, perturbation theory with a field and Allen–Feldman sums in our DFT code, 2 runs (100 atoms): 846 to 857 s each on 16 vCPUs (AMD EPYC)."]}